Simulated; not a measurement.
{"subject": "Diffusion of one Ru adatom on Cu(111) with W in a quarter of its top layer", "series": ["Adatoms on Cu(111) with W in a quarter of its top layer, in which the adatom changes", "Ru adatoms on Cu(111), with a solute in a quarter of its top layer, in which the solute changes"], "substrate": "The cell has Cu₆₀W₄ and one adatom, in 10.08 × 10.08 Å at 60°, and is 21.7 Å high. It was cut from the fcc crystal (a = 3.564 Å in PBEsol), with close-packed rows along x, and its lowest 32 atoms are held. The added element's arrangement is a chosen model, p(2×2), and wasn't compared with others, such as mixed, clustered or misfitted ones. In PBEsol the slab's moments of over 0.3 μB are all parallel. The clean slab was relaxed in each semilocal method, also from one random shake, which found nothing lower by over 0.02 eV. No other reconstruction was tried, whatever the real face does.", "method": {"PBEsol": "Plane-wave PAW in the DFT code, with a cutoff of 420 eV (the middle of a smooth one), 3 × 3 k-points centred on Γ, Gaussian smearing of 0.15 eV extrapolated to zero, and a dipole correction. Spin is collinear, with a free moment. Each site and saddle is converged to 0.03 eV/Å on DFT's own forces, and each saddle's DFT curvature along its path is negative or nearly zero, unless a doubt says otherwise. Forces had an SCF tolerance of 1e-6 eV an atom, which is looser than the default. Each energy had the default, and the program's search for lower electronic states. In a magnetic slab that search keeps the order of the slab's moments.", "r²SCAN+rVV10": "Converged in the same way at its own lattice constant (-0.1%), with a cutoff of 450 eV. Its points began at PBEsol's, and it had no search of its own for other sites or paths.", "RPBE": "Converged in the same way at its own lattice constant (+3.1%), with a cutoff of 420 eV. Its points began at PBEsol's, and it had no search of its own for other sites or paths.", "search": "The learned potential PET-MAD-S v1.6.0 and then PET-OMAD-S v1.0.0, corrected to this case's 35 PBEsol points, proposed the structures. From 10 unlike places it found 2 sites and traced 4 paths between sites, and 6 exchanges with one surface atom, of which DFT followed the lowest if it came within about 0.6 eV of the hops. Every energy here is DFT's, but which sites a saddle joins, and the stability of each point in other directions, rest on that corrected potential.", "left_out": "The energies have no zero-point or thermal part, and no spin–orbit coupling. The cell is neutral, and the surface has no defects but those named."}, "known_errors": ["No measurement on a strained, capped, alloyed or partly covered metal was compared. Against 87 measured barriers on flat faces, mostly of metals, r²SCAN+rVV10's median error is 26% (0.08 eV), more often too high than too low, which misses our mark of 20%. Between cases that share an adatom or a substrate and differ by over 0.1 eV, it has the right order in 169 of 186 pairs, with a mean error of 47% of the mean difference. The measurements have errors too, and those of different laboratories sometimes differ severalfold. On the 67 that all three have, the median errors are 25% in r²SCAN+rVV10, 26% in PBEsol and 19% in RPBE.", "Against 26 measured adsorption energies of metal atoms, nearly all on metals, r²SCAN+rVV10's median error is 26% (0.53 eV; always guessing the measured median gives 15%), and it binds too strongly in 21. That misses our mark of 10%.", "A harder search from other starts, begun on another potential, was made for 24 random cases of this sort. It changed none of 31 barriers by over 0.03 eV, and 2 more had a value in only one of the searches. Rearranged structures are only met by chance, and it met one over 0.1 eV below the usual search's lowest in 1 of those cases. In one its lowest site was 1.6 eV (20%) higher.", "In 15 random cases on flat metals, two more layers with a finer k-mesh and more vacuum changed barriers by a mean of 0.01 eV (2% of their mean size) and at most 0.03 eV, and adsorption energies by a mean of 0.04 eV (1% or less of their mean size) and at most 0.14 eV. In 1 case the larger cell gave no barrier. In one more the two cells' lowest sites were unlike structures, 2.8 eV apart.", "In 11 random cases on flat metals, a wider cell changed barriers by a mean of 0.01 eV (3% of their mean size) and at most 0.07 eV, and adsorption energies by a mean of 0.04 eV (1% of their mean size) and at most 0.11 eV. In one more the two cells' lowest sites were unlike structures, 1.1 eV apart."], "meanings": "An adsorption energy is from the clean slab and the free atom, and is negative where the atom binds. A barrier for hopping is the highest saddle on the lowest route that was found from the adatom's lowest site to a copy of it, less that site's energy. A structure counts as rearranged, and not as a site, if an atom of the slab has left its place, or if the adatom lies over 2 Å below where it would touch the slab from above (by covalent radii). In an exchange the adatom takes a surface atom's place, and that atom becomes the adatom. Its barrier also counts from the lowest site.", "doubts": ["Some of these results are doubtful; see the notes after them."], "energies_eV": {"barrier for hopping, in the easiest direction": {"PBEsol": 0.77, "r²SCAN+rVV10": 0.67, "RPBE": 0.972}, "barrier for exchange with a surface atom": {"PBEsol": 0.665, "r²SCAN+rVV10": 0.677, "RPBE": 0.758}, "adsorption energy": {"PBEsol": -6.339, "r²SCAN+rVV10": -5.293, "RPBE": -5.034}, "energy after an exchange, from the adatom's lowest site": {"PBEsol": -1.327}, "adsorption energy in the rearranged structure": {"PBEsol": -7.393}}, "agreement_between_methods": ["The barrier for hopping spans 0.302 eV among these 3 methods, or 38% of their mean size.", "The adsorption energy spans 1.305 eV among these 3 methods, or 23% of their mean size.", "Of the easiest hop and exchange, exchange is lower in PBEsol and RPBE, while the two lie within 0.02 eV in r²SCAN+rVV10.", "They agree on the sign of each energy that more than one of them gives."], "routes_in_PBEsol": {"barrier for hopping, in the easiest direction": "Routes of this height span the whole plane. On the corrected potential one of them has 3 moves, of 1.3, 2.7 and 1.3 Å, and advances by (2.5, 4.4) Å.", "barrier for exchange with a surface atom": "On the corrected potential the Cu atom that is pushed out ends 3.0 Å from where the adatom was."}, "sites_and_saddles_in_PBEsol": {"lowest site": {"place": "an fcc hollow (above no atom of the second layer)", "nearest_neighbours_A": "1 W at 2.16", "height_over_the_clean_slab's_outermost_atom_A": 1.75, "most_displaced_atom_of_the_slab": "Cu, by 0.13 Å", "adatom's_Bader_charge_e": -0.15, "adatom's_Hirshfeld_moment_muB_along_the_top_layer's": 0.0, "change_in_the_work_function_eV": -0.49, "atoms_around_the_adatom_A": "Ru 0.00 0.00 0.00; W 1.15 -0.67 -1.70; Cu -0.08 1.64 -1.80; Cu -1.46 -0.77 -1.79; Cu 2.41 1.53 -1.70; Cu -0.13 -2.87 -1.71; Cu -2.60 1.50 -1.72; Cu 1.16 0.79 -3.86; Cu 3.67 -0.67 -1.73; Cu -0.11 -1.41 -3.86; Cu 2.41 -2.86 -1.74; Cu -1.35 0.77 -3.84"}, "saddle of the hop": {"energy_over_the_lowest_site_eV": 0.77, "nearest_neighbours_A": "1 Cu at 2.30, 2 Cu at 2.54, 2 W at 2.59", "height_over_the_clean_slab's_outermost_atom_A": 1.43, "most_displaced_atom_of_the_slab": "Cu, by 0.72 Å", "adatom's_Bader_charge_e": -0.25, "adatom's_Hirshfeld_moment_muB_along_the_top_layer's": 0.14, "change_in_the_work_function_eV": -0.2, "adatom's_rough_share_of_the_motion_along_the_path": 0.69, "atoms_around_the_adatom_A": "Ru 0.00 0.00 0.00; Cu 0.00 1.12 -2.00; Cu -1.24 -1.73 -1.39; Cu 1.24 -1.73 -1.39; W 2.23 0.54 -1.19; W -2.23 0.54 -1.19; Cu -1.31 2.94 -1.26; Cu 1.31 2.94 -1.26; Cu 1.28 -0.14 -3.55; Cu -1.28 -0.14 -3.55; W 0.00 -3.90 -1.42"}, "saddle of the exchange": {"energy_over_the_lowest_site_eV": 0.665, "nearest_neighbours_A": "1 W at 2.24, 1 Cu at 2.34, 1 Cu at 2.37", "height_over_the_clean_slab's_outermost_atom_A": 1.55, "most_displaced_atom_of_the_slab": "Cu, by 1.68 Å, with its neighbours 1 Cu at 2.25, 1 Ru at 2.34, 1 Cu at 2.36, 1 W at 2.56, 1 W at 2.77 Å", "adatom's_Bader_charge_e": -0.22, "adatom's_Hirshfeld_moment_muB_along_the_top_layer's": 0.0, "change_in_the_work_function_eV": -0.23, "adatom's_rough_share_of_the_motion_along_the_path": 0.41, "atoms_around_the_adatom_A": "Ru 0.00 0.00 0.00; W 1.59 0.79 -1.38; Cu 1.45 -1.80 -0.38; Cu -0.85 1.25 -1.83; Cu -1.93 -0.98 -1.57; W -0.51 -3.00 -1.50; Cu 0.61 3.26 -1.53; Cu 0.52 0.38 -3.68; Cu 3.33 -1.02 -1.59; W -3.32 1.15 -1.56; Cu -1.94 3.25 -1.56; Cu -0.72 -1.76 -3.66"}, "end of the exchange": {"energy_over_the_lowest_site_eV": -1.327, "nearest_neighbours_A": "1 W at 2.34, 1 Cu at 2.45, 1 W at 2.50", "height_over_the_clean_slab's_outermost_atom_A": 0.05, "most_displaced_atom_of_the_slab": "Cu, by 2.46 Å, with its neighbours 1 Cu at 2.42, 1 Ru at 2.45, 1 W at 2.50 Å", "place": "in the place of the atom that it pushed out", "adatom's_Bader_charge_e": -0.34, "adatom's_Hirshfeld_moment_muB_along_the_top_layer's": 0.0, "change_in_the_work_function_eV": -0.33, "atoms_around_the_adatom_A": "Ru 0.00 0.00 0.00; W 1.18 2.03 -0.01; Cu 0.22 -1.51 1.91; W -1.24 -2.17 0.00; Cu -1.35 2.17 -0.01; Cu -2.58 -0.03 -0.03; Cu -0.01 1.40 -2.19; Cu 2.60 -0.08 -0.02; Cu 1.28 -0.80 -2.15; Cu -1.26 -0.79 -2.17; Cu 1.32 -2.32 -0.08; Cu -2.52 1.39 -2.14; Cu 2.52 1.38 -2.16; Cu 0.00 -2.98 -2.16"}, "other site 1": {"energy_over_the_lowest_site_eV": 0.053, "place": "an hcp hollow (above an atom of the second layer)", "nearest_neighbours_A": "1 W at 2.16", "height_over_the_clean_slab's_outermost_atom_A": 1.78, "most_displaced_atom_of_the_slab": "Cu, by 0.12 Å", "adatom's_Bader_charge_e": -0.15, "adatom's_Hirshfeld_moment_muB_along_the_top_layer's": 0.0, "change_in_the_work_function_eV": -0.48, "atoms_around_the_adatom_A": "Ru 0.00 0.00 0.00; W -1.16 0.66 -1.69; Cu 1.45 0.72 -1.84; Cu 0.09 -1.62 -1.83; Cu 0.11 2.86 -1.73; Cu -2.43 -1.53 -1.73; Cu 2.58 -1.49 -1.76; Cu 0.11 -0.07 -3.88; Cu -2.39 2.86 -1.78; Cu -3.68 0.64 -1.78"}, "rearranged structure": {"energy_over_the_lowest_site_eV": -1.054, "nearest_neighbours_A": "1 Cu at 2.40, 1 W at 2.43, 1 W at 2.44, 1 Cu at 2.57, 1 Cu at 2.58", "height_over_the_clean_slab's_outermost_atom_A": 1.04, "most_displaced_atom_of_the_slab": "Cu, by 1.65 Å, with its neighbours 1 Cu at 2.28, 2 Cu at 2.33, 2 Cu at 2.37, 1 Ru at 2.40, 1 W at 2.57, 1 W at 2.67, 1 W at 2.68 Å", "adatom's_Bader_charge_e": -0.29, "adatom's_Hirshfeld_moment_muB_along_the_top_layer's": 0.0, "change_in_the_work_function_eV": -0.06, "atoms_around_the_adatom_A": "Ru 0.00 0.00 0.00; Cu 1.63 0.94 -1.49; W -0.76 2.05 -1.07; W 1.40 -1.69 -1.07; Cu -2.40 0.11 -0.94; Cu -1.10 -2.13 -0.94; Cu 1.50 2.67 0.07; Cu 3.06 -0.04 0.07; Cu -0.94 -0.55 -2.92; Cu 0.24 1.60 -3.29; Cu 1.51 -0.60 -3.29; Cu -2.28 1.57 -3.12; Cu 0.22 -2.76 -3.12"}}, "clean_surface": {"work_function_eV": {"PBEsol": 4.82, "r²SCAN+rVV10": 4.92, "RPBE": 4.63}, "top_layer's_d_band_centre_from_the_Fermi_level_eV": {"PBEsol": {"Cu": -3.04, "W": -0.66}}, "largest_Hirshfeld_moment_of_an_atom_muB": {"PBEsol": 0.5, "r²SCAN+rVV10": 1.25, "RPBE": 1.14}}, "free_atom": {"moment_muB": {"PBEsol": 4.0, "r²SCAN+rVV10": 4.0, "RPBE": 4.0}}, "notes_on_the_results": {"doubts": ["The search met a structure in which the atom has gone beneath the surface, or displaced or reacted with its atoms, and which is 1.05 eV lower in PBEsol. So any barriers are those of a metastable adatom, and the barrier to that structure, which wasn't calculated, may be lower.", "In PBEsol a path between sites that is lower than the hop leads down into a rearranged structure, on the corrected potential. It wasn't counted as a hop, so the atom may well sink or react before it hops, and no rates are given."]}, "run_times": ["r²SCAN+rVV10 relaxation of a bulk metal in the DFT code (1 atoms): 8 s on 8 vCPUs (AMD EPYC).", "r²SCAN+rVV10 relaxation of a clean slab (64 atoms): 583 s on 16 vCPUs (AMD EPYC).", "PBEsol relaxation of a bulk metal in the DFT code (1 atoms): 7 s on 8 vCPUs (AMD EPYC).", "PBEsol relaxation of a clean slab, 2 runs (64 atoms): 58 to 523 s each on 16 vCPUs (AMD EPYC).", "search for sites and paths on the learned potential PET-MAD-S v1.6.0 (65 atoms): 491 s on 8 vCPUs (Intel Xeon).", "PBEsol single points that steer the search in the DFT code, 8 runs (65 atoms): 312 to 903 s each on 16 vCPUs (AMD EPYC, AMD EPYC 9755, Intel Xeon).", "search for sites and paths on the learned potential PET-OMAD-S v1.0.0, corrected to the DFT points so far, 4 runs (65 atoms): 220 to 691 s each on 8 vCPUs (AMD EPYC, Intel Xeon).", "PBEsol points that settle a minimum, and its search for lower states, in the DFT code, 4 runs (65 atoms): 425 to 904 s each on 16 vCPUs (AMD EPYC, AMD EPYC 9755, Intel Xeon).", "PBEsol points that settle a saddle, and its search for lower states, in the DFT code, 3 runs (65 atoms): 308 to 1,281 s each on 16 vCPUs (AMD EPYC, AMD EPYC 9755).", "PBEsol single point of a clean slab, with the search for lower states, in the DFT code (64 atoms): 554 s on 16 vCPUs (AMD EPYC).", "PBEsol states of a free atom in the DFT code (1 atoms): 14 s on 8 vCPUs (AMD EPYC).", "PBEsol single points for the adatom's vibrations in the DFT code, 2 runs (65 atoms): 102 to 682 s each on 16 vCPUs (AMD EPYC 9755, AMD EPYC 9R45).", "r²SCAN+rVV10 single point of a clean slab, with the search for lower states, in the DFT code (64 atoms): 303 s on 16 vCPUs (AMD EPYC).", "r²SCAN+rVV10 states of a free atom in the DFT code (1 atoms): 40 s on 8 vCPUs (AMD EPYC).", "r²SCAN+rVV10 points that settle a minimum, and its search for lower states, in the DFT code, 2 runs (65 atoms): 856 to 3,329 s each on 16 vCPUs (Intel Xeon).", "r²SCAN+rVV10 points that settle a saddle, and its search for lower states, in the DFT code, 2 runs (65 atoms): 1,133 to 1,904 s each on 16 vCPUs (AMD EPYC, Intel Xeon).", "RPBE relaxation of a bulk metal in the DFT code (1 atoms): 6 s on 8 vCPUs (AMD EPYC).", "RPBE relaxation of a clean slab, 2 runs (64 atoms): 55 to 228 s each on 16 vCPUs (AMD EPYC).", "RPBE single point of a clean slab, with the search for lower states, in the DFT code (64 atoms): 483 s on 16 vCPUs (AMD EPYC).", "RPBE states of a free atom in the DFT code (1 atoms): 16 s on 8 vCPUs (AMD EPYC).", "RPBE points that settle a minimum, and its search for lower states, in the DFT code, 2 runs (65 atoms): 640 to 1,555 s each on 16 vCPUs (Intel Xeon, Intel Xeon 6975P-C).", "RPBE points that settle a saddle, and its search for lower states, in the DFT code, 2 runs (65 atoms): 1,005 to 2,626 s each on 16 vCPUs (Intel Xeon)."]}